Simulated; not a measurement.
{"formula": "Rb3TiSe3", "space_group": "C2/m", "property": "refractive index and optical absorption", "method": {"name": "r²SCAN+rVV10 by independent particles, moved to HSE06's gap, without excitons, local fields, phonons or spin–orbit coupling", "program": "dft", "known_error": "We have no test on magnets, and in our tests on 54 other crystals with direct gaps over 1.2 eV, it missed the refractive index measured below the gap by 3% on average."}, "notes": ["HSE06 can hold up moments and open a false gap in a compound that is really a metal, as many with one d electron or a mixed valence are.", "The onsets share the error of HSE06's gap. We have no test on such magnets, and in our tests on 44 magnetic insulators of 3d metals HSE06 missed the measured gap by 0.7 eV on average.", "Coordinates of k are in the reciprocal axes of the conventional cell.", "The remaining notes are on the crystal's structure and ground state.", "r²SCAN+rVV10 can choose the wrong magnetic order, or give one to a crystal that really has none."], "caution": "Some of these results are doubtful; see the notes after them.", "structure": {"cell": {"a": 8.865, "b": 13.294, "c": 8.458, "beta": 106.01}, "sites": [["Rb", "4g", 0, 0.169, 0], ["Rb", "4h", 0, 0.2854, 0.5], ["Rb", "4i", 0.3894, 0, 0.1323], ["Ti", "4i", 0.1437, 0, 0.6387], ["Se", "4i", 0.1305, 0, 0.3423], ["Se", "8j", 0.221, 0.3518, 0.2244]], "relaxed_in": "r²SCAN+rVV10", "starting_structure": "a calculated one from the Alexandria database"}, "values": {"refractive_index_at_long_wavelengths": 2.02, "electronic_permittivity": 4.07, "refractive_index_at_589_nm": 2.22, "refractive_index_at_589_nm_by_polarisation": {"at 31° from c": 2.13, "along b": 2.17, "at 47° from a": 2.35}, "birefringence_at_long_wavelengths": 0.165, "birefringence_at_589_nm": 0.216, "abbe_number": null, "onset_of_direct_absorption_at_1_per_μm_eV": 2.07, "onset_above_band_gap_eV": 0.09, "onset_of_direct_absorption_at_10_per_μm_eV": 3.37, "direct_absorption_at_589_nm_per_μm": 1.6, "efficiency_of_an_ideal_solar_cell_0.5_μm_thick_by_direct_absorption_percent": 18.7}, "ground_state": {"method": "r²SCAN+rVV10", "program": "dft", "energy_above_hull_meV_per_atom": 9, "magnetic_order": "antiferromagnetic", "kind_of_order_is_decided_in_this_method": false}, "notes_on_the_results": {"notes": ["Every transition is moved up by 1.22 eV, which makes the least direct gap 1.98 eV, as in HSE06. That is also its band gap.", "The transition across r²SCAN+rVV10's least direct gap, at the zone-boundary point k = (0, 1, 0), is forbidden or nearly so: its Kane energy 2|p|²/m is under 0.01 eV. No transition at that point up to 3.0 eV higher has a mean Kane energy of 1 eV.", "Some polarisation reaches 1 per μm at 2.05 eV, and at 2.15 eV all of them do, a spread of 0.10 eV. The first polarisation lies at 21° from a and the last at 38° from c, 89° apart.", "Up to 9 eV, the mean ε₂, smoothed by 0.1 eV, has 6 peaks, of which the lowest in energy and the most prominent are 0.55 at 2.3 eV, 1.9 at 3.6 eV, 5.1 at 5.4 eV and 4.8 at 6.7 eV.", "Light of 589 nm lies above the direct gap, so the index there is the real part of a complex one, which we haven't tested and which can change fast with the wavelength. The mean index rises by 0.0225 from 656 to 486 nm, for an Abbe number of 54.2, which doesn't count, since the crystal absorbs at or near those wavelengths.", "Sunlight (AM1.5G) offers 15.0 mA/cm² above the band gap of 1.98 eV, of which a film 500 nm thick on a mirror, with no reflection at its front, absorbs 12.1. With only the radiative loss of a perfect absorber with that gap, a film's efficiency would be 18.7%. That is as uncertain as the absorption near the edge.", "The shift exceeds the gap that it corrects, so the strength of the absorption near the edge is uncertain. Where that absorption is strong, the index is uncertain too, even at long wavelengths. In a magnet one shift for all transitions is crude, and those within an ion's own shell, which colour many such crystals, are missing.", "The remaining notes are on the crystal's structure and ground state.", "The magnetic order is undecided, since the lowest states are too close to rank with confidence.", "Where a spin is spread over several atoms, as here, the gap in r²SCAN+rVV10 was typically about half of HSE06's in our tests."]}, "run_times": {"this_property": ["HSE06 single point with band energies (14 atoms, 18 k-points, bands at 6 k-points, spin-polarised): 88 s on 16 vCPUs (Intel Xeon 6975P-C).", "r²SCAN+rVV10 single point with independent-particle optics (14 atoms, 84 k-points, 179 bands, k·p interpolation between the k-points, spin-polarised): 75 s on 16 vCPUs (AMD EPYC).", "r²SCAN+rVV10 single point with independent-particle optics (14 atoms, 84 k-points, 1 k-point for the optics, 34 empty bands, spin-polarised): 85 s on 16 vCPUs (AMD EPYC).", "Together these used 66 vCPU-minutes."]}}